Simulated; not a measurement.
{"formula": "Na4CaP6O18", "space_group": "C2/c", "property": "relaxed structure and formation energy", "method": {"name": "r²SCAN", "program": "dft", "known_error": "On oxides and halides in our tests, it missed measured formation enthalpies by 0.07 eV per atom and volumes by 1% on average. Its competing phases and elements may have used any of our builds. Put on one zero, their energies agreed within 0.13 meV per atom in nine of ten, but about one magnetic run in fifty ended in another state."}, "notes": ["A learned potential took the relaxation's first steps, and DFT finished it. No distortion of lower symmetry was looked for, except any that an order of spins or orbitals brings, so the crystal may be unstable against one.", "The hull is built from a list of measured and predicted phases of these elements, in the same method. Most of those were relaxed by a learned potential and then loosely by DFT, which in a few left the potential's cell as it was.", "A label such as Na1 counts that element's sites, in the structure's order.", "The formation energy is relative to bcc Na, fcc Ca, black P (measured enthalpies usually start from red P or else from white P, which lies higher) and O₂ molecules.", "Our list of phases has no other structure of this formula, so none was compared.", "The gap in r²SCAN is typically 20 to 30% too narrow, by our tests."], "structure": {"cell": {"a": 13.076, "b": 8.104, "c": 13.951, "beta": 95.87}, "sites": [["Na", "8f", 0.1642, 0.1219, 0.4681], ["Na", "8f", 0.1668, 0.3721, 0.9156], ["Ca", "4e", 0, 0.8774, 0.25], ["P", "8f", 0.0852, 0.1918, 0.1122], ["P", "8f", 0.0922, 0.4533, 0.6168], ["P", "8f", 0.2292, 0.3576, 0.253], ["O", "8f", 0.0009, 0.073, 0.1255], ["O", "8f", 0.0128, 0.3281, 0.6336], ["O", "8f", 0.0331, 0.3719, 0.1015], ["O", "8f", 0.1536, 0.1628, 0.0352], ["O", "8f", 0.153, 0.2088, 0.2153], ["O", "8f", 0.1599, 0.4287, 0.5389], ["O", "8f", 0.1591, 0.4846, 0.7187], ["O", "8f", 0.1776, 0.1466, 0.8007], ["O", "8f", 0.2398, 0.3583, 0.3596]], "relaxed_in": "r²SCAN", "before_relaxation": {"source": "a measured one from the Crystallography Open Database", "space_group": "C2/c", "cell": {"a": 13.069, "b": 8.054, "c": 14.164, "beta": 94.6}, "sites": [["Na", "8f", 0.163, 0.1221, 0.4555], ["Na", "8f", 0.166, 0.3749, 0.916], ["Ca", "4e", 0, 0.8781, 0.25], ["P", "8f", 0.0866, 0.1924, 0.1112], ["P", "8f", 0.0926, 0.4487, 0.6151], ["P", "8f", 0.2281, 0.3624, 0.2481], ["O", "8f", 0.0026, 0.0754, 0.1276], ["O", "8f", 0.0123, 0.3252, 0.6333], ["O", "8f", 0.0355, 0.3735, 0.1001], ["O", "8f", 0.1537, 0.1604, 0.0345], ["O", "8f", 0.1554, 0.2116, 0.2097], ["O", "8f", 0.1597, 0.4199, 0.538], ["O", "8f", 0.1596, 0.4799, 0.7131], ["O", "8f", 0.1768, 0.1411, 0.8031], ["O", "8f", 0.2345, 0.3613, 0.3516]]}}, "values": {"formation_energy_eV_per_atom": -2.506, "energy_above_hull_meV_per_atom": 6, "cohesive_energy_eV_per_atom": 5.19, "band_gap_eV": 6.21, "gap_is_direct": true, "least_direct_gap_eV": 6.21, "density_g_per_cm3": 2.74, "volume_Å3_per_atom": 12.68, "magnetic_order": "none", "dimensions_of_bonding": 3, "is_polar": false, "nearest_neighbours_Å": {"P–O": 1.48, "Ca–O": 2.34, "Na–O": 2.35}, "neighbours": {"Na1": "7 O (6 at 2.35 to 2.69 and 1 at 3.21 Å) and 1 Na at 3.12 Å [1 more O at 3.35 Å]", "Na2": "7 O (6 at 2.37 to 2.54 and 1 at 2.88 Å) [2 more O at 3.19 to 3.27 Å]", "Ca": "6 O (2 at 2.34, 2 at 2.35 and 2 at 2.37 Å) [CaO₆ octahedron, angles 83 to 101°]", "P1, P2 and P3": "4 O at 1.48 to 1.62 Å", "O1 and O2": "1 P at 1.49 Å, 1 Ca at 2.34 to 2.35 Å and 1 Na at 2.40 to 2.44 Å", "O3 and O5": "2 P at 1.61 to 1.62 Å (126 to 128° apart)", "O4 and O9": "1 P at 1.48 to 1.49 Å and 3 Na at 2.40 to 2.69 Å", "O6": "1 P at 1.48 Å and 3 Na (1 at 2.35, 1 at 2.37 and 1 at 2.68 Å)", "O7": "2 P at 1.61 and 1.62 Å (129° apart) and 1 Na at 2.88 Å", "O8": "1 P at 1.50 Å, 1 Ca at 2.37 Å and 2 Na at 2.44 and 3.21 Å"}, "shortest_distances_of_other_pairs_Å": {"Na–P": 3.31, "Na–Ca": 3.63}, "lowest_mixture_of_other_formulas": [{"formula": "Na2CaP4O12", "space_group": "P4/nbm", "share_of_atoms": 0.655, "formation_energy_eV_per_atom": -2.567, "structure_is_from": "the Materials Project"}, {"formula": "NaPO3", "space_group": "P-1", "share_of_atoms": 0.345, "formation_energy_eV_per_atom": -2.407, "structure_is_from": "the Materials Project"}], "energy_above_that_mixture_meV_per_atom": 6}, "measured": ["Measured at an unlisted temperature: a = 13.069 Å, b = 8.054 Å, c = 14.164 Å and β = 94.60° (Abrahams et al., Journal of the Chemical Society Dalton Transactions, 2002; COD 7011200). The relaxed volume is 1.0% smaller. In the measured cell, the relaxed fractional coordinates put every atom within 0.18 Å of its measured place.", "Measured: volume 12.81 Å³/atom (293 K, diffraction)."], "notes_on_the_results": {"notes": ["Through its 7 O, Na1 shares faces with 2 Na, edges with 2 Na and 1 Ca, and corners with 7 P. Through its 7 O, Na2 shares a face with 1 Na, edges with 3 Na, 1 Ca and 1 P, and corners with 6 P. Through its 6 O, Ca shares edges with 4 Na, and corners with 6 P. Through its 4 O, P1 shares corners with 4 Na, 1 Ca and 2 P (P–O–P 126 to 128°). Through its 4 O, P2 shares corners with 5 Na, 1 Ca and 2 P (P–O–P 126 to 129°). Through its 4 O, P3 shares an edge with 1 Na, and corners with 4 Na, 1 Ca and 2 P (P–O–P 128 to 129°).", "The relaxed crystal is itself among the listed phases, one from the Materials Project, and the Materials Project or the COD lists a sample in its space group.", "No moments survive from a start with parallel spins.", "The band gap is direct, at Γ."]}, "run_times": {"relaxation_and_ground_state": ["The learned potential PET-MAD, first guess at the structure, which DFT may not use (58 atoms): 31 s on 4 vCPUs (AMD EPYC).", "r²SCAN single point, 2 runs (58 atoms): 19 s (18 k-points, spin-polarised) and 25 s (64 k-points) on 16 vCPUs (AMD EPYC).", "r²SCAN relaxation (58 atoms, 18 k-points, 9 steps): 32 s on 16 vCPUs (AMD EPYC).", "r²SCAN single point with band energies, 2 runs (58 atoms, 18 k-points): 13 s (bands at 5 k-points) and 42 s (bands at 58 k-points) on 16 vCPUs (AMD EPYC).", "Together these used 37 vCPU-minutes."]}}